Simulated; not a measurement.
{"formula": "Nb5As3", "space_group": "Pnma", "property": "orbital make-up of the electronic states", "method": {"name": "r²SCAN, with Löwdin's projections of the states", "program": "our DFT code", "known_error": "In our tests on 61 crystals, our DFT code and VASP agreed within 0.05 eV on a centre and 1 point on a share nine times in ten, but another choice of orbitals often changes a share by 10 to 60% of itself, and typically moves a centre by 0.1 eV, or by 0.3 for an early metal's d and 0.7 for a metal's p."}, "notes": ["Our DFT code projects the states on free atoms' orbitals, made orthogonal by Löwdin's method, and our own script averages over energy, so counts and shares are approximate.", "A shell's centre is the mean energy of the middle 80% of its filled states, over all its element's atoms, and its marks are the means around their 10% and 90% points. Its count includes its share of the bonds, so a formally empty shell has one too.", "Energies are from the Fermi level, and states are counted down to −17 eV. A shell may have gaps between its marks, so its centre is a mean and needn't be a level. Weight in a distant band can pull a mark far out, and the centre too.", "Densities of states are of both spins, and are converged to about 5%, except beside narrow peaks and in dips. Those at the Fermi level are averaged over about 0.1 eV, so beside a steep edge they take in its tail.", "The rest of the states lies in shells that aren't named, such as most elements' outer s, or in no orbital, as between the atoms. Most metals' empty p shells aren't projected on, so their neighbours' counts and shares take in part of that weight."], "caution": "The crystal's structure or ground state is in some doubt; see the notes after the results.", "structure": {"cell": {"a": 26.176, "b": 3.531, "c": 11.822}, "sites": [["Nb", "4c", 0.0015, 0.25, 0.1049], ["Nb", "4c", 0.0325, 0.25, 0.4164], ["Nb", "4c", 0.0462, 0.25, 0.6967], ["Nb", "4c", 0.1512, 0.25, 0.5542], ["Nb", "4c", 0.1767, 0.25, 0.9601], ["Nb", "4c", 0.2392, 0.25, 0.3439], ["Nb", "4c", 0.2756, 0.25, 0.6177], ["Nb", "4c", 0.3633, 0.25, 0.8525], ["Nb", "4c", 0.3766, 0.25, 0.2886], ["Nb", "4c", 0.3974, 0.25, 0.5671], ["As", "4c", 0.0726, 0.25, 0.9193], ["As", "4c", 0.1571, 0.25, 0.1918], ["As", "4c", 0.1976, 0.25, 0.7457], ["As", "4c", 0.2796, 0.25, 0.0019], ["As", "4c", 0.4236, 0.25, 0.0513], ["As", "4c", 0.4511, 0.25, 0.7487]], "relaxed_in": "r²SCAN", "starting_structure": "a measured one from the Crystallography Open Database"}, "values": {"filled_shells": {"Nb 4d": {"electrons_per_atom": 4.4, "centre_eV": -2.86, "lower_mark_eV": -6.8, "upper_mark_eV": -0.8}, "As 4s": {"electrons_per_atom": 1.4, "centre_eV": -12.58, "lower_mark_eV": -13.3, "upper_mark_eV": -10.2}, "As 4p": {"electrons_per_atom": 3.5, "centre_eV": -4.84, "lower_mark_eV": -6.5, "upper_mark_eV": -2.7}}, "states_at_the_fermi_level_per_eV_per_atom": 0.52, "mean_states_per_eV_per_atom_in_ranges_from_the_fermi_level": {"−1.5 to 0 eV": 0.46, "−0.3 to 0 eV": 0.45, "0 to 0.3 eV": 0.65, "0 to 1.5 eV": 0.78}, "shares_at_the_fermi_level_percent": {"Nb 4d": 89, "As 4p": 6, "As 4s": 1, "the rest": 4}, "states_at_the_fermi_level_per_eV_per_atom_of_its_element": {"Nb 4d": 0.74, "As 4s": 0.013, "As 4p": 0.085}}, "ground_state": {"method": "r²SCAN", "program": "our DFT code", "energy_above_hull_meV_per_atom": 4, "magnetic_order": "none"}, "notes_on_the_results": {"notes": ["Within 1.5 eV of the Fermi level the density of states, per eV and atom and averaged over about 0.1 eV, is highest (1.00) at the upper end of that range. Within 1.5 eV of the Fermi level it is lowest (0.28) at −0.70 eV.", "The remaining notes are on the crystal's structure and ground state.", "Learned potentials relaxed some other structures of this formula and put them higher, and DFT didn't calculate them, so one may still be lower."]}, "run_times": {"this_property": ["Our DFT code, r²SCAN single point with density of states (64 atoms, 90 k-points, 342-point k-mesh for the density of states): 22 min on 16 vCPUs (Intel Xeon)."]}}